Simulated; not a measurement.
{"material": "amorphous SiO₂/largely crystalline HfO₂ with an oxide layer of 75% Ca and 25% P", "family": "dipole layers between amorphous silica and largely crystalline hafnia", "design": {"dopant": "P", "codopant": "Ca", "share": 75}, "added_cations_1e14_per_cm2": {"Ca": 5.44, "P": 1.81}, "method": "Learned potentials made this structure. NEP89 quenched the two films, and PET-MAD relaxed them, and then, with every mass set to 25 u, melted the middle of the stack at 5000 K, held it at 3200 K for 4.5 ps, cooled it to 1400 K in 9 ps and then to 100 K, and relaxed it. r²SCAN at 500 eV (PAW, Γ point, dipole correction) then relaxed it for up to 12 steps, towards 0.12 eV/Å. Atoms tagged 0 stayed where the potentials put them, and those tagged 2 moved as one body. The undoped stacks' and crystalline oxides' values were calculated beforehand in the DFT code, with the same PAW files. A threshold shift is the vacuum step of a blank, which is the same stack with a layer of HfO₂, less this stack's. In trials with P alone, no chain of bonds joined the silica to the hafnia in 3 of 16 cells. The shift of such a cell is that of two separate faces with the oxide between them, and not of a bonded gate stack.", "check_against_measurements": "This method missed its check: for six elements, differences between mean shifts were 0.32 V off, where 0.25 was allowed and predicting no change gives 0.44. That supports a large change's direction, and not its size. The other quantities are unchecked. No measured shift was compared for Ca. No measured shift was compared for P.", "limits": "There is no silicon channel, gate metal or fixed charge, and the layer was put at the interface by hand. The potentials have no explicit long-range electrostatics. PET-MAD's energies favour large dipoles more than r²SCAN's do, so it probably exaggerates differences between layers. The slab's free faces can set its gap. The melt's height is fixed by an assumed volume for each oxide, which the added thickness mostly repeats.", "note": "This is one small glass. Its step scatters from glass to glass by 0.6 to 1.2 V, depending on the layer, so only the mean of many is a prediction. A state's shares are as the DFT code divides it among the atoms, and another division would give other shares.", "zero_of_the_shifts": "The blank only adds HfO₂ to HfO₂, which should shift nothing, yet its vacuum step lies 0.26 ± 0.05 V from that of the stack with no layer, for an unknown cause. So the zero of these shifts is unsure by about that much, and those from the blank were mostly more negative than the measured ones.", "threshold_shift_of_all_cells_V": {"mean": -0.69, "standard_error": 0.088, "cells": 128, "mean_from_the_stack_with_no_layer": -0.425}, "r2SCAN": {"vacuum_step_hafnia_less_silica_eV": -0.445, "slab_gap_eV": 4.161, "highest_filled_state_shares": {"Si": 0.0, "O": 0.95, "Hf": 0.05, "Ca": 0.0, "P": 0.0}, "lowest_empty_state_shares": {"Si": 0.06, "O": 0.57, "Hf": 0.26, "Ca": 0.11, "P": 0.0}, "threshold_shift_V": -1.35, "largest_force_left_eV_per_angstrom": 0.471, "dopants": {"Ca": {"effective_coordination_number": 5.19, "oxygen_bond_angstrom": 2.338, "share_of_its_oxygens_on_Si": 0.27, "share_of_its_oxygens_on_Hf": 0.7}, "P": {"effective_coordination_number": 3.89, "oxygen_bond_angstrom": 1.535, "share_of_its_oxygens_on_Si": 0.0, "share_of_its_oxygens_on_Hf": 0.75}}, "Si_O_Si_bridges": 45, "oxygens_on_one_Si": 6, "O_O_bonds": 0}, "structure_from_the_learned_potentials": {"cell_angstrom": [10.5, 10.5, 29.0], "elements": "Si O O Si O O Si O O O O O O O O O O O Si Si O Si O O O O Si Si O O Si O O Si Si O Si O Si Si O O O O Si Si O O O O O O O Si Si O O O Si Si Si O O Si O O O Si O O O Si O O O O Hf O O O O Hf O O O O Hf O O O O O O Hf O Hf O O Hf O O O O Hf Hf Hf Hf Hf O Hf Hf Hf Hf O Hf Hf Hf O Hf O O O O Hf O Hf O O O O O O O O O O Hf O O Hf O Hf O O O Ca O O Ca O Ca P O Ca O O P Ca O O Ca O O", "tags": "0010011010001101100100001001101110110010011110000110110111001001011101011112112111121122221212222122122211212111212211221112211122121222112221121111111111111111111", "positions_angstrom": [[9.808, 4.388, 6.084], [6.827, 3.411, 7.878], [10.131, 6.058, 11.889], [0.954, 9.727, 6.532], [6.502, 7.398, 5.536], [4.947, 6.827, 9.945], [2.987, 4.491, 9.24], [2.878, 5.903, 8.44], [8.696, 7.38, 9.884], [0.759, 0.532, 5.546], [5.803, 4.938, 6.088], [9.678, 7.114, 7.54], [6.457, 4.697, 14.636], [4.538, 1.006, 11.73], [9.866, 4.404, 7.699], [3.027, 8.332, 9.34], [9.826, 1.62, 11.765], [4.779, 7.23, 7.373], [6.358, 0.833, 6.52], [8.878, 0.344, 11.285], [8.28, 4.0, 5.69], [10.03, 7.358, 5.977], [0.396, 3.266, 5.592], [7.738, 0.859, 7.419], [6.087, 4.614, 10.295], [0.888, 8.255, 5.851], [6.811, 3.658, 6.282], [10.179, 7.018, 10.497], [2.554, 9.957, 11.374], [4.859, 0.7, 7.236], [0.092, 4.469, 9.122], [2.717, 7.479, 11.984], [6.168, 2.842, 12.667], [3.263, 0.778, 7.67], [5.838, 3.469, 9.162], [3.436, 4.837, 10.811], [3.914, 7.117, 8.716], [10.159, 9.804, 7.554], [6.052, 1.663, 11.544], [6.037, 6.415, 6.731], [4.265, 3.652, 8.697], [0.431, 7.375, 14.968], [6.044, 2.106, 9.985], [1.561, 3.742, 9.139], [4.946, 5.571, 10.952], [0.844, 1.93, 6.397], [7.196, 6.24, 7.89], [6.655, 10.052, 5.539], [10.175, 5.834, 5.41], [2.069, 1.996, 11.423], [0.438, 5.995, 9.501], [2.39, 1.992, 6.96], [0.662, 8.277, 10.586], [3.124, 0.894, 10.879], [7.415, 8.677, 5.933], [9.323, 9.56, 12.062], [9.63, 3.965, 10.35], [3.263, 0.947, 9.284], [9.21, 0.554, 8.066], [8.287, 7.394, 8.308], [0.764, 1.948, 12.444], [6.299, 2.237, 5.675], [8.869, 8.301, 5.289], [2.276, 8.438, 10.805], [10.222, 1.77, 7.596], [8.368, 4.3, 12.778], [7.304, 0.678, 11.697], [7.224, 3.553, 13.706], [7.6, 8.695, 7.575], [8.996, 0.378, 9.646], [2.43, 9.941, 7.2], [9.717, 4.423, 11.921], [1.033, 0.563, 18.012], [8.223, 5.42, 17.787], [9.589, 5.386, 20.026], [6.257, 8.988, 23.7], [5.236, 6.34, 14.405], [6.17, 2.648, 19.342], [2.759, 8.991, 23.702], [9.758, 0.087, 19.934], [8.782, 8.028, 18.209], [1.931, 7.271, 16.151], [1.536, 5.68, 17.257], [4.504, 6.585, 21.698], [2.904, 2.77, 19.665], [6.567, 9.997, 15.715], [4.502, 2.588, 23.274], [9.755, 6.549, 23.659], [1.006, 9.31, 21.889], [2.756, 3.736, 23.711], [6.324, 5.368, 19.988], [6.253, 1.295, 23.645], [0.947, 3.338, 18.236], [2.756, 10.425, 22.168], [0.998, 1.34, 21.689], [6.258, 10.426, 22.172], [4.502, 1.335, 21.688], [4.462, 5.551, 17.895], [9.757, 10.43, 22.175], [9.757, 8.993, 23.706], [9.619, 2.634, 19.911], [4.507, 9.308, 21.883], [8.006, 1.339, 21.692], [4.507, 7.842, 23.278], [1.07, 1.734, 19.618], [7.856, 1.506, 19.588], [1.003, 2.588, 23.279], [2.741, 4.477, 18.32], [6.25, 3.736, 23.701], [9.649, 4.072, 18.536], [7.951, 6.625, 19.53], [7.942, 1.241, 16.227], [8.008, 7.842, 23.279], [3.864, 8.317, 18.627], [6.254, 5.176, 22.178], [2.754, 5.177, 22.184], [4.645, 6.671, 19.566], [5.982, 2.04, 16.496], [1.006, 7.844, 23.284], [9.754, 1.297, 23.649], [3.886, 3.082, 17.133], [2.779, 0.192, 19.946], [7.867, 0.194, 18.07], [9.756, 5.179, 22.185], [8.009, 6.588, 21.696], [2.599, 9.692, 17.972], [2.88, 9.126, 16.001], [6.152, 0.213, 20.063], [8.006, 4.062, 21.892], [8.01, 9.31, 21.886], [2.935, 5.481, 20.017], [2.756, 6.549, 23.655], [6.345, 7.82, 19.538], [2.752, 1.294, 23.64], [1.005, 4.063, 21.897], [6.259, 6.546, 23.649], [9.831, 9.737, 18.056], [4.278, 0.679, 17.698], [4.501, 4.059, 21.886], [8.004, 2.59, 23.278], [9.753, 3.739, 23.711], [4.526, 1.564, 19.702], [9.486, 10.464, 16.132], [1.002, 6.59, 21.701], [8.384, 2.675, 17.637], [10.111, 9.52, 14.068], [3.333, 6.291, 14.845], [7.962, 2.446, 14.622], [3.165, 10.257, 13.971], [8.142, 8.382, 14.568], [8.925, 6.913, 16.193], [4.471, 1.797, 16.542], [0.508, 3.657, 12.664], [6.034, 9.347, 18.09], [0.999, 8.474, 17.715], [5.628, 8.383, 13.935], [6.718, 8.639, 15.017], [2.024, 5.726, 12.918], [5.129, 5.878, 12.504], [1.122, 0.923, 13.621], [6.271, 4.166, 17.661], [3.877, 1.357, 15.257], [6.378, 7.433, 15.997]]}, "structure_after_r2SCAN": {"cell_angstrom": [10.5, 10.5, 29.0], "elements": "Si O O Si O O Si O O O O O O O O O O O Si Si O Si O O O O Si Si O O Si O O Si Si O Si O Si Si O O O O Si Si O O O O O O O Si Si O O O Si Si Si O O Si O O O Si O O O Si O O O O Hf O O O O Hf O O O O Hf O O O O O O Hf O Hf O O Hf O O O O Hf Hf Hf Hf Hf O Hf Hf Hf Hf O Hf Hf Hf O Hf O O O O Hf O Hf O O O O O O O O O O Hf O O Hf O Hf O O O Ca O O Ca O Ca P O Ca O O P Ca O O Ca O O", "tags": "0010011010001101100100001001101110110010011110000110110111001001011101011112112111121122221212222122122211212111212211221112211122121222112221121111111111111111111", "positions_angstrom": [[9.808, 4.388, 6.084], [6.827, 3.411, 7.878], [10.109, 6.025, 11.838], [0.954, 9.727, 6.532], [6.502, 7.398, 5.536], [4.908, 6.792, 9.987], [2.991, 4.488, 9.23], [2.878, 5.903, 8.44], [8.691, 7.378, 9.876], [0.759, 0.532, 5.546], [5.803, 4.938, 6.088], [9.678, 7.114, 7.54], [6.573, 4.358, 14.602], [4.511, 0.89, 11.615], [9.866, 4.404, 7.699], [3.021, 8.329, 9.329], [9.742, 1.667, 11.612], [4.779, 7.23, 7.373], [6.358, 0.833, 6.52], [8.831, 0.345, 11.23], [8.28, 4.0, 5.69], [10.03, 7.358, 5.977], [0.396, 3.266, 5.592], [7.738, 0.859, 7.419], [6.089, 4.585, 10.284], [0.888, 8.255, 5.851], [6.811, 3.658, 6.282], [10.159, 6.989, 10.482], [2.47, 9.956, 11.323], [4.859, 0.7, 7.236], [0.11, 4.472, 9.097], [2.801, 7.574, 12.026], [6.138, 2.75, 12.534], [3.263, 0.778, 7.67], [5.835, 3.452, 9.152], [3.417, 4.827, 10.804], [3.914, 7.117, 8.716], [10.159, 9.804, 7.554], [6.003, 1.561, 11.442], [6.037, 6.415, 6.731], [4.265, 3.652, 8.697], [0.609, 6.883, 14.512], [6.021, 2.051, 9.903], [1.569, 3.743, 9.107], [4.959, 5.517, 11.002], [0.844, 1.93, 6.397], [7.196, 6.24, 7.89], [6.655, 10.052, 5.539], [10.175, 5.834, 5.41], [2.005, 2.014, 11.368], [0.451, 6.002, 9.477], [2.39, 1.992, 6.96], [0.676, 8.213, 10.65], [3.047, 0.9, 10.865], [7.415, 8.677, 5.933], [9.312, 9.551, 11.94], [9.612, 3.968, 10.272], [3.219, 0.948, 9.27], [9.21, 0.554, 8.066], [8.287, 7.394, 8.308], [0.668, 1.926, 12.377], [6.299, 2.237, 5.675], [8.869, 8.301, 5.289], [2.278, 8.43, 10.787], [10.222, 1.77, 7.596], [8.282, 4.353, 12.607], [7.234, 0.561, 11.617], [7.303, 3.368, 13.49], [7.6, 8.695, 7.575], [8.942, 0.343, 9.606], [2.43, 9.941, 7.2], [9.678, 4.404, 11.838], [1.416, 0.062, 17.269], [8.645, 5.002, 17.053], [10.024, 4.994, 19.266], [6.684, 8.567, 22.938], [5.238, 5.904, 14.584], [6.592, 2.257, 18.637], [3.186, 8.57, 22.94], [10.184, -0.27, 19.222], [9.089, 7.633, 17.482], [1.98, 6.767, 15.832], [1.444, 5.08, 16.863], [4.93, 6.165, 20.936], [3.358, 2.351, 18.88], [6.944, 9.65, 15.099], [4.929, 2.167, 22.512], [10.182, 6.128, 22.897], [1.432, 8.889, 21.127], [3.182, 3.315, 22.95], [6.714, 4.911, 19.147], [6.68, 0.874, 22.883], [1.436, 2.732, 17.412], [3.183, 10.004, 21.407], [1.425, 0.919, 20.927], [6.684, 10.005, 21.41], [4.928, 0.914, 20.926], [4.805, 5.237, 16.86], [10.184, 10.009, 21.413], [10.184, 8.572, 22.945], [10.13, 2.31, 19.125], [4.933, 8.887, 21.121], [8.433, 0.918, 20.931], [4.934, 7.421, 22.517], [1.466, 1.281, 18.852], [8.351, 1.238, 18.871], [1.43, 2.167, 22.517], [3.108, 3.927, 17.529], [6.677, 3.316, 22.94], [10.245, 3.813, 17.699], [8.355, 6.184, 18.792], [8.353, 0.857, 15.578], [8.435, 7.421, 22.518], [4.304, 7.886, 17.97], [6.681, 4.755, 21.416], [3.181, 4.756, 21.422], [5.064, 6.212, 18.784], [6.366, 1.586, 15.847], [1.433, 7.423, 22.522], [10.18, 0.876, 22.888], [4.222, 2.605, 16.285], [3.194, -0.228, 19.222], [8.293, -0.131, 17.419], [10.182, 4.758, 21.423], [8.436, 6.167, 20.935], [2.994, 9.237, 17.362], [3.11, 8.486, 15.437], [6.572, -0.184, 19.328], [8.433, 3.641, 21.13], [8.437, 8.89, 21.125], [3.412, 4.991, 19.177], [3.183, 6.128, 22.893], [6.744, 7.371, 18.908], [3.178, 0.874, 22.878], [1.432, 3.642, 21.135], [6.686, 6.125, 22.888], [10.191, 9.313, 17.398], [4.651, 0.22, 16.993], [4.928, 3.638, 21.125], [8.431, 2.169, 22.517], [10.18, 3.318, 22.949], [4.986, 1.133, 18.962], [9.811, 9.973, 15.496], [1.428, 6.17, 20.939], [8.846, 2.32, 16.926], [10.619, 9.184, 13.583], [3.282, 5.713, 14.602], [8.257, 2.237, 14.113], [3.876, 9.333, 13.448], [8.229, 7.854, 13.862], [9.045, 6.449, 15.439], [4.862, 1.294, 15.806], [0.436, 3.642, 12.602], [6.529, 8.934, 17.492], [1.358, 7.999, 17.35], [5.642, 7.98, 13.684], [6.931, 8.253, 14.493], [2.048, 5.573, 12.728], [5.151, 5.651, 12.574], [0.948, 0.887, 13.512], [6.732, 3.728, 16.947], [4.332, 0.744, 14.538], [6.651, 7.171, 15.654]]}, "run_times": ["melt and quench of 2 cells with the learned potential PET-MAD, 64 runs (163 atoms): 2,156 to 5,299 s each on 4 vCPUs (AMD EPYC, Intel Xeon).", "r²SCAN relaxation, 128 runs (163 atoms): 114 to 1,486 s each on 16 vCPUs (AMD EPYC, Intel Xeon).", "HSE06 single point, 4 runs (163 atoms): 415 to 686 s each on 16 vCPUs (AMD EPYC, Intel Xeon)."]}